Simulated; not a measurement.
{"formula": "ZnIn3AsTe4", "space_group": "P1", "property": "spin–orbit splittings at the band edges", "method": {"name": "r²SCAN with spin–orbit coupling", "program": "dft", "known_error": "In our tests on 11 semiconductors with no atom heavier than tellurium, r²SCAN's split-off energies were typically 5% under the measured ones (in Carrier and Wei, arXiv:cond-mat/0403409), while its gaps are usually too narrow, and its spin splittings have had only one test against measurement (Sakano et al., arXiv:1205.3005)."}, "notes": ["The bands, and so the gap, were made self-consistent with spin–orbit coupling, with no atom moved.", "The remaining notes are on the crystal's structure and ground state.", "Without spin–orbit coupling, a narrow gap in r²SCAN+rVV10 of a compound of Sb, Te, Hg or Tl can be too wide as well as too narrow.", "With spin–orbit coupling a gap in r²SCAN+rVV10 is usually too narrow, so it needn't be nearer the real one than the gap without."], "structure": {"cell": {"a": 6.144, "b": 7.514, "c": 7.537, "alpha": 80.52, "beta": 65.92, "gamma": 65.89}, "sites": [["Zn", "1a", 0, 0, 0], ["In", "1a", 0.2187, 0.3897, 0.1859], ["In", "1a", 0.6089, 0.192, 0.6133], ["In", "1a", 0.7928, 0.5871, 0.8097], ["As", "1a", 0.6764, 0.2766, 0.9063], ["Te", "1a", 0.085, 0.062, 0.2972], ["Te", "1a", 0.2682, 0.5254, 0.493], ["Te", "1a", 0.4283, 0.8893, 0.685], ["Te", "1a", 0.8185, 0.7157, 0.127]], "relaxed_in": "r²SCAN+rVV10", "starting_structure": "a guess, made by putting other elements into another crystal's structure, and relaxing or resizing it with learned potentials"}, "values": {"r²SCAN_gap_without_the_coupling_eV": 1.15, "r²SCAN_gap_with_the_coupling_eV": 0.92, "valence_top_at": "Γ", "conduction_bottom_at": "Γ", "valence_split_off_energy_eV": 0.73, "valence_spin_splitting_meV": 0, "valence_spin_splitting_coefficient_α_eV_Å": 0.1, "conduction_spin_splitting_meV": 0, "conduction_spin_splitting_coefficient_α_eV_Å": 0.22}, "ground_state": {"method": "r²SCAN+rVV10", "program": "dft", "energy_above_hull_meV_per_atom": 1, "magnetic_order": "none"}, "notes_on_the_results": {"notes": ["Without the coupling, the valence edge at Γ has three levels within 60 meV. With it, the second pair of levels there lies 36 meV lower than the first, and the third 753 meV lower. That fits one threefold level which the crystal field has split, with a split-off energy of 733 meV, though the levels' orbitals weren't examined.", "Without the coupling, the conduction edge isn't a threefold level that lies clear of the other bands, so it gets no split-off energy.", "Spins at the valence edge: the band's two branches lie within 1 meV of each other. Near Γ they part by 2αk, with a linear coefficient α of 0.10 eV Å roughly along [1 0 0], 0.08 roughly along [2 −1 −3], and under 0.05 at right angles to both. The spins keep mostly to one axis, roughly along [1 −3 0]. Their component along it makes up 95% of their squared length, with each direction of k weighted by its splitting squared. But the spin–orbit field that splits the branches keeps less to one axis than the spins do, since they follow it more fully along some axes than along others. The field's share, which is the largest α² over the sum of α² along α's three principal axes, is 58%, and counts as the overall share. Rashba's pattern makes up 21% of the spins' squared length, with the same weights.", "Spins at the conduction edge: the band's two branches lie within 1 meV of each other. Near Γ they part by 2αk, with a linear coefficient α of 0.22 eV Å roughly along [1 −1 −1], 0.15 roughly along [1 0 0], and next to nothing at right angles to both. The spins mix Rashba's pattern with Dresselhaus's. Their component along any one axis makes up at most 67% of their squared length, with each direction of k weighted by its splitting squared. Rashba's pattern makes up 19% of the spins' squared length, with the same weights."]}, "run_times": {"this_property": ["r²SCAN single point (9 atoms, 36 k-points): 15 s on 4 vCPUs (AMD EPYC).", "r²SCAN single point (9 atoms, 150 k-points): 21 s on 16 vCPUs (AMD EPYC).", "r²SCAN single point with band energies (9 atoms, 36 k-points, bands at 154 k-points): 21 s on 16 vCPUs (AMD EPYC).", "r²SCAN single point with band energies (9 atoms, 36 k-points, bands at 7 k-points): 19 s on 4 vCPUs (AMD EPYC).", "r²SCAN+SOC single point with band energies (9 atoms, 36 k-points, with a search for the band edges over many further k-points): 79 s on 16 vCPUs (AMD EPYC).", "Together these used 35 vCPU-minutes."]}}